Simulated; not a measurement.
{"formula": "KMnF6", "space_group": "P-1", "property": "relaxed structure and formation energy", "method": {"name": "r²SCAN+U (U = 1.7 eV on Mn)", "program": "dft", "known_error": "On oxides and halides with a U in our tests, it missed measured formation enthalpies by 0.03 eV per atom and volumes by 1% on average. Its competing phases and elements may have used any of our builds. Put on one zero, their energies agreed within 0.13 meV per atom in nine of ten, but about one magnetic run in fifty ended in another state."}, "notes": ["A learned potential took the relaxation's first steps, and DFT finished it. No distortion of lower symmetry was looked for, except any that an order of spins or orbitals brings, so the crystal may be unstable against one.", "The hull is built from a list of measured and predicted phases of these elements, in the same method. Most of those were relaxed by a learned potential and then loosely by DFT, which in a few left the potential's cell as it was.", "The energies of the metals with a U, and of O₂, F₂ and Cl₂, each have a shift that is fitted to measured formation enthalpies.", "In our tests on fluorides of Cr and Co, the method favoured the metal's higher valence by about 0.2 eV per metal atom, which bears on the energy above the hull.", "A label such as F1 counts that element's sites, in the structure's order.", "The formation energy is relative to bcc K, Mn's fitted energy and F₂'s fitted energy.", "In our tests on five chlorides and bromides, the gap in r²SCAN with a U was up to 1.5 eV too narrow. We have tested no fluoride, whose gap may be several eV too narrow.", "r²SCAN+U can choose the wrong magnetic order, or give one to a crystal that really has none.", "With a U, an order of the d orbitals can distort a crystal far more than it really does."], "caution": "Some of these results are doubtful; see the notes after them.", "values": {"formation_energy_eV_per_atom": -2.39, "energy_above_hull_meV_per_atom": 50, "band_gap_eV": 0.16, "gap_is_direct": false, "least_direct_gap_eV": 0.22, "density_g_per_cm3": 3.19, "volume_Å3_per_atom": 13.52, "magnetic_order": "ferromagnetic", "kind_of_order_is_decided_in_this_method": true, "net_moment_μB_per_formula_unit": 2.0, "dimensions_of_bonding": 3, "is_polar": false, "nearest_neighbours_Å": {"Mn–F": 1.76, "K–F": 2.78}, "neighbours": {"K": "12 F at 2.78 to 2.95 Å [distorted KF₁₂ cuboctahedron]", "Mn": "6 F (2 at 1.76 and 4 at 1.77 Å) [MnF₆ octahedron]", "F1": "1 Mn at 1.77 Å and 2 K at 2.85 and 2.91 Å", "F2": "1 Mn at 1.76 Å and 2 K at 2.83 and 2.95 Å", "F3": "1 Mn at 1.77 Å and 2 K at 2.78 and 2.89 Å"}, "shortest_distances_of_other_pairs_Å": {"K–Mn": 3.57}, "lowest_mixture_of_other_formulas": [{"formula": "KMnF5", "space_group": "P2_12_12_1", "share_of_atoms": 0.875, "formation_energy_eV_per_atom": -2.789, "structure_is_by_analogy": true}, {"formula": "F2", "share_of_atoms": 0.125}], "energy_above_that_mixture_meV_per_atom": 50}, "structure": {"cell": {"a": 4.747, "b": 4.813, "c": 4.879, "alpha": 98.17, "beta": 97.23, "gamma": 97.53}, "sites": [["K", "1a", 0, 0, 0], ["Mn", "1h", 0.5, 0.5, 0.5], ["F", "2i", 0.1932, 0.575, 0.2951], ["F", "2i", 0.2901, 0.2008, 0.5783], ["F", "2i", 0.422, 0.7136, 0.7998]], "relaxed_in": "r²SCAN+U (U = 1.7 eV on Mn)", "before_relaxation": {"source": "a calculated one, made by putting other elements into a structure from the Materials Project or the Crystallography Open Database and relaxing it with the learned potential PET-OMat", "space_group": "R-3m", "cell": {"a": 7.491, "c": 7.403}, "sites": [["K", "3a", 0, 0, 0], ["Mn", "3b", 0, 0, 0.5], ["F", "18h", 0.1125, 0.8875, 0.643]]}}, "notes_on_the_results": {"notes": ["The crystal's relaxation began in space group R-3m with 8 atoms in the primitive cell, and didn't keep that symmetry.", "Another structure of this formula, one built by analogy with a form of KCrF₆, in space group R-3m, lies 3 meV per atom above the crystal, which counts as a tie, and has nearly the same volume.", "Occupations of the d shells' natural orbitals, out of 1 for each spin, with U = 1.7 eV on Mn: Mn, majority 0.99, 0.98, 0.56, 0.46, 0.45 and minority 0.36 × 2, 0.23, 0.19, 0.18.", "The electrons with a U may settle in several states, and this is the lowest that a search found in this cell. The orbitals with a U have less symmetry than the starting structure, and the atoms were free to follow.", "The band gap is indirect, from a point near k = (0.29, −0.3, 0.5) to the zone-boundary point k = (0, 0, 0.5). Both edges of the gap belong to the majority spin. The least direct gap within one spin lies at the zone-boundary point k = (0, 0, 0.5). Here k is in the reciprocal axes of the conventional cell."]}, "run_times": {"relaxation_and_ground_state": ["r²SCAN+U single point, 7 runs (8 atoms, spin-polarised): from 4 s to 13 s (both of those: 108 k-points) on 4 vCPUs, summing to 53 s.", "r²SCAN+U single point (8 atoms, 10×10×10 k-mesh, spin-polarised): 12 s on 16 vCPUs (Intel Xeon).", "r²SCAN+U search for the lowest filling of the orbitals, 3 runs (spin-polarised, light settings): from 11 s (8 atoms, 3×3×3 k-mesh) to 9.0 min (32 atoms, 8 k-points) on 4 vCPUs, summing to 11 min.", "r²SCAN+U relaxation (8 atoms, 320 k-points, spin-polarised, 6 steps): 25 s on 4 vCPUs (AMD EPYC).", "r²SCAN+U single point, 3 runs (light settings): from 15 s (8 atoms, 7×7×7 k-mesh) to 63 s (16 atoms, 175 k-points, spin-polarised) on 4 vCPUs (Intel Xeon), summing to 2.3 min.", "r²SCAN+U single point (16 atoms, 256 k-points, spin-polarised): 38 s on 16 vCPUs (Intel Xeon).", "r²SCAN+U single point, 21 runs (8 atoms): from 11 s (320 k-points, spin-polarised, light settings) to 41 s (96 k-points, spin-polarised) on 4 vCPUs (Intel Xeon), summing to 7.1 min.", "r²SCAN+U single point, 35 runs (spin-polarised): from 7 s (16 atoms, 90 k-points, light settings) to 3.4 min (32 atoms, 128 k-points) on 16 vCPUs, summing to 17 min.", "r²SCAN+U relaxation, 7 runs (spin-polarised): from 11 s (8 atoms, 384 k-points, 2 steps) to 2.0 min (32 atoms, 48 k-points, 10 steps) on 16 vCPUs, summing to 5.4 min.", "r²SCAN+U single point with band energies, 2 runs (8 atoms, 392 k-points, spin-polarised): 14 s (bands at 45 k-points) and 25 s (bands at 583 k-points) on 16 vCPUs (Intel Xeon).", "Together these used 7.9 vCPU-hours."]}}